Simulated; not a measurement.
{"formula": "CsPbRhCl6", "space_group": "P312", "property": "band gap", "method": {"name": "HSE06, without phonons or spin–orbit coupling, but for the values that name the coupling", "program": "dft", "known_error": "In our tests on 13 compounds of Ru, Rh or Os without moments, to which it gave under 2.3 eV, HSE06's gap was always wider than the measured one, by 0.35 eV on average."}, "notes": ["If this gap lies between the filled and the empty d levels of Rh, excitations within that shell can absorb light far below it.", "HSE06's band edges were sought on its k-mesh, at points where the ground state's bands lie at or near their edges, and where its own levels pointed to a narrower gap. So a place that symmetry doesn't fix is usually taken from those bands, and is only rough.", "The change that spin–orbit coupling makes to the gap is from HSE06 made self-consistent with it.", "In our tests on five halides of Tl or Pb, HSE06's gap with the coupling was 0.4 to 1.0 eV narrower than the measured one.", "Coordinates of k are in the reciprocal axes of the conventional cell."], "structure": {"cell": {"a": 6.911, "c": 7.347}, "sites": [["Cs", "1a", 0, 0, 0], ["Pb", "1d", "1/3", "2/3", 0.5], ["Rh", "1f", "2/3", "1/3", 0.5], ["Cl", "6l", 0.3931, 0.0576, 0.6901]], "relaxed_in": "r²SCAN+rVV10", "starting_structure": "a calculated one from the Alexandria database"}, "values": {"band_gap_eV": 3.0, "gap_type": "indirect", "valence_top_at": "A", "conduction_bottom_at": "near k = (0.67, −0.33, 0.17)", "least_direct_gap_eV": 3.05, "least_direct_gap_at": "near k = (0.67, −0.33, 0.17)", "band_gap_with_spin_orbit_eV": 2.95, "gap_type_with_spin_orbit": "indirect, but nearly direct", "least_direct_gap_with_spin_orbit_eV": 2.96}, "ground_state": {"method": "r²SCAN+rVV10", "program": "dft", "energy_above_hull_meV_per_atom": 97, "band_gap_eV": 1.87, "band_gap_with_spin_orbit_eV": 1.82, "magnetic_order": "none"}, "run_times": {"this_property": ["HSE06 single point with band energies, 2 runs (9 atoms): 45 s (48 k-points, bands at 4 k-points) and 51 s (3×3×3 k-mesh, bands at 3 k-points) on 16 vCPUs (Intel Xeon).", "HSE06+SOC single point with band energies (9 atoms, 3×3×3 k-mesh, bands at 3 k-points): 3.2 min on 16 vCPUs (Intel Xeon).", "Together these used 76 vCPU-minutes."]}}